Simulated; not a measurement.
{"step": "CH3CCH* → CH3CC* + H*", "face": "IrAl(110)", "about": "Part of a network of reactions for the thermal atomic layer deposition of IrAl on itself. The slab was cut from the crystal at rev-vdW-DF2's lattice (a = 3.006 Å), and is 6.5 Å thick, with its lowest 50% of atoms held and Al and Ir outermost. In rev-vdW-DF2 it had the lowest surface energy, by only 1 to 3%, of 8 endings of 5 low-index faces that aren't polar, each in its smallest cell, at chemical potentials midway between those of the film's equilibria with its two neighbouring solids. In rev-vdW-DF2's tests of this slab with Cl, CO and an adatom, a finer k-mesh than the energies' moved an energy of adsorption by up to 0.04 eV (2.2%), a wider cell (where the site was the same) by 0.02 eV (1.0%), and more held layers by 0.08 eV (4.1%), where the percentages are of those energies' mean size.", "method": "Plane-wave PAW DFT in our DFT code. rev-vdW-DF2 made the structures and vibrations, from starts that learned potentials proposed, and r²SCAN+rVV10, optB88-vdW and RPBE are single points on those structures. optB88-vdW is close kin to rev-vdW-DF2, so their agreement shows little, and RPBE has no dispersion, so it binds large fragments too weakly. A star marks what is adsorbed. Each fragment is alone in its cell on a clean face, where a film that grows is crowded and rough. Energies are electronic, with no zero-point energy unless they say so. The slab is Al32Ir32, with its lowest 32 atoms held, in a cell of 1.02 nm² by 22.5 Å, with a dipole correction. Its k-mesh is 2×2 shifted for structures and 3×3 for energies, which are extrapolated from a Gaussian smearing of 0.2 eV. Each energy had a search for lower electronic states. rev-vdW-DF2's also tested for a magnet, and the other methods have spin only where it found one. Wavenumbers are with the slab held still, so by the reduced mass the stretch of a bond to one of its atoms is too low, by up to about half where that atom is much the lighter. Reactants and products are each at their lowest found, and apart, from runs that aren't among those timed here. Free molecules and solids were relaxed in rev-vdW-DF2 too, in cells and meshes of their own, and each method has one cutoff for them and the slab. Atoms count as bonded within 1.22 times the sum of their covalent radii plus 0.1 Å, and hollows of different stacking aren't told apart.", "search": "The learned potential PET-MAD began 18 scans and 40 guesses with the bonds half made, and refined the lowest, which it also tried at 24 other places. Another learned potential climbed from 32 copies of the lowest tops. DFT tried 3 of the lowest paths, and a lower one may exist. Moves between sites and conformers are taken to be faster than the step. One calculator jumped between all these structures, which is the likely cause of any warning on its trajectory's energy.", "known_errors": ["Against 15 barriers of small molecules on Ru, Rh, Ir and NiAl, derived from measurements (three are those of functionals that match molecular beams, one of them RPBE), the mean absolute error was 0.41 eV (46% of the mean size) in rev-vdW-DF2, 0.50 (55%) in r²SCAN+rVV10, 0.35 (39%) in optB88-vdW and 0.16 (18%) in RPBE. On average rev-vdW-DF2 put the 7 from the gas 0.56 eV (77%) too low, the 5 splittings on the surface 0.29 eV (31%) too low and the 3 recombinations 0.28 eV (22%) too high. In rev-vdW-DF2, 29 differences between them of over 0.2 eV (0.87 on average) were 58% off, and 86% had the right sign. So rev-vdW-DF2 missed our pass mark (0.2 eV and 25%, with differences under 50% off and 85% right in sign). RPBE met it. Trends between faces are barely tested. No measured case had a halogen, a precursor or a large ligand, or was on Mo or a silicide.", "A random 162 steps were searched again on PET-MAD alone, about three times as hard and from another seed. In rev-vdW-DF2 its top was over 0.1 eV lower (about 14% of a typical barrier) in 24, and that much higher in 11. Only 10 of the lower ones were converged saddles that lead to the products, and those were at most 0.5 eV lower.", "As a test of the program alone, VASP made r²SCAN+rVV10 single points on the same structures for 1099 steps of smaller fragments without spin. Its barriers differed from our DFT code's by a mean 0.004 eV (0.6% of their mean size), and by at most 0.03."], "outcome": "The top is a saddle that was converged on DFT's forces, with a negative curvature along its mode. DFT relaxations from its two sides gave the structures before and after it. Those could stop at 0.05 eV/Å, so either may be a shelf and no true minimum.", "top_above_the_reactants_eV": {"rev-vdW-DF2": 1.53, "r²SCAN+rVV10": 1.6, "optB88-vdW": 1.58, "RPBE": 1.53, "range": "0.07 eV, 4% of their mean size (0.07 eV without RPBE)"}, "top_above_the_free_molecule_eV": {"rev-vdW-DF2": -1.16, "r²SCAN+rVV10": -1.42, "optB88-vdW": -0.97, "RPBE": -0.29, "range": "1.13 eV, 118% of their mean size (0.45 eV without RPBE)", "signs": "agree"}, "reaction_energy_eV": {"rev-vdW-DF2": 0.51, "r²SCAN+rVV10": 0.47, "optB88-vdW": 0.54, "RPBE": 0.53, "range": "0.07 eV, 14% of their mean size (0.07 eV without RPBE)", "signs": "agree"}, "rates": {"about": "By transition-state theory, at kT/h over the highest in free energy of the top and the two sides, with no tunnelling, diffusion or count of equivalent paths. Where two fragments meet, a constant is per site, and is to be multiplied by both coverages. The adsorbate's atoms vibrate harmonically on a rigid slab, with imaginary modes and those under 50 cm⁻¹ raised to that, which understates the entropy of what is loosely bound.", "°C": [200, 300, 400], "forward": {"rev-vdW-DF2_zero_point_change_to_the_top_eV": -0.18, "rev-vdW-DF2_prefactor_over_the_top_at_300_°C_per_s": "1.0e+14", "log10_rate_constant_per_s": {"rev-vdW-DF2": [-0.5, 2.1, 4.0], "r²SCAN+rVV10": [-1.3, 1.5, 3.4], "optB88-vdW": [-1.1, 1.6, 3.6], "RPBE": [-0.5, 2.1, 4.0], "range": [0.8, 0.6, 0.6], "range_without_RPBE": [0.8, 0.6, 0.6]}}, "backward": {"rev-vdW-DF2_zero_point_change_to_the_top_eV": -0.04, "rev-vdW-DF2_prefactor_over_the_top_at_300_°C_per_s": "2.0e+13", "log10_rate_constant_per_s": {"rev-vdW-DF2": [2.8, 4.7, 6.0], "r²SCAN+rVV10": [1.6, 3.7, 5.1], "optB88-vdW": [2.6, 4.5, 5.8], "RPBE": [3.1, 4.9, 6.2], "range": [1.5, 1.2, 1.1], "range_without_RPBE": [1.2, 1.0, 0.9]}}, "from_the_gas": {"about": "Of an ideal gas that is trapped at every collision, and then either leaves or takes this step, on 15 sites a nm².", "collisions_per_site_and_s_at_10_Pa": [13000.0, 12000.0, 11000.0], "log10_chance_per_collision": {"rev-vdW-DF2": [0.0, 0.0, 0.0], "r²SCAN+rVV10": [0.0, 0.0, 0.0], "optB88-vdW": [0.0, 0.0, 0.0], "RPBE": [-0.1, -0.4, -0.7], "range": [0.1, 0.4, 0.7], "range_without_RPBE": [0.0, 0.0, 0.0]}}}, "in_rev-vdW-DF2": {"apart": {"CH3CCH*": "C to 2 Al and 1 Ir (×2)", "CH3CC*": "C to 2 Al and 1 Ir (×2)", "H*": "H to 1 Ir"}, "along_the_path": {"before": {"eV_against_the_top_on_the_structures_mesh": -1.25, "parting_C1–H2_Å": 1.1, "bonded": "C to 1 Al and 1 Ir (×2)"}, "top": {"eV_against_the_top_on_the_structures_mesh": 0.0, "parting_C1–H2_Å": 1.43, "bonded": "C to 1 Al and 2 Ir; H to 1 Ir; C to 1 Ir"}, "after": {"eV_against_the_top_on_the_structures_mesh": -0.63, "parting_C1–H2_Å": 2.44, "bonded": "C to 1 Al and 2 Ir; H to 1 Ir; C to 1 Ir"}}, "at_the_top": {"bonds_to_the_slab_Å": {"C1–Ir(s)": [2.05, 2.3], "C1–Al(s)": [2.06], "H2–Ir(s)": [1.72], "C3–Ir(s)": [2.07]}, "own_bonds_Å": {"C1–C3": 1.34, "C3–C4": 1.47, "C4–H5": 1.1, "C4–H6": 1.1, "C4–H7": 1.1}, "bader_charge_e": -0.65, "bader_charges_e": {"C1": -0.7, "H2": 0.04, "C3": -0.17, "C4": 0.05, "H5": 0.05, "H6": 0.05, "H7": 0.03}, "work_function_eV": {"clean": 5.22, "with_it": 4.42}, "d_band_centre_of_the_bonded_atoms_when_clean_eV": -1.69, "largest_move_of_a_slab_atom_Å": 0.2, "wavenumbers_cm-1": "810i 14 44 148 284 285 314 404 465 645 922 973 1023 1337 1398 1408 1572 1756 2916 2982 3028", "structure_Å": "C1 0.00 0.00 1.24; H2 0.08 -1.38 1.59; C3 0.86 0.85 1.80; C4 1.10 1.54 3.08; H5 2.17 1.65 3.27; H6 0.68 2.56 3.02; H7 0.61 1.02 3.92; Al(s) -1.27 1.03 -0.02; Ir(s) 1.64 0.86 -0.11; Ir(s) -0.11 -1.55 -0.11"}}, "notes": ["No barrier was sought between the gas and its adsorbed state."], "run_times": ["a search for a fragment's poses with the learned potential PET-MAD (71 atoms): 292 s on 16 vCPUs (AMD EPYC).", "a search for a step's saddles with the learned potential PET-MAD (71 atoms): 585 s on 16 vCPUs (Intel Xeon).", "rev-vdW-DF2 search for a saddle and its ends in our DFT code, with the learned potential PET-MAD choosing the steps, 2 runs (71 atoms): 302 to 760 s each on 16 vCPUs (AMD EPYC).", "rev-vdW-DF2 relaxation of a slab in our DFT code (64 atoms): 18 s on 16 vCPUs (AMD EPYC).", "rev-vdW-DF2 single point on a slab in our DFT code, with a search for lower electronic states, 3 runs (64 to 71 atoms): 18 to 173 s each on 16 vCPUs (AMD EPYC).", "r²SCAN+rVV10 single point on a slab in our DFT code, with a search for lower electronic states, 2 runs (64 to 71 atoms): 67 to 101 s each on 16 vCPUs (AMD EPYC).", "optB88-vdW single point on a slab in our DFT code, with a search for lower electronic states, 2 runs (64 to 71 atoms): 24 to 45 s each on 16 vCPUs (AMD EPYC, Intel Xeon).", "RPBE single point on a slab in our DFT code, with a search for lower electronic states, 2 runs (64 to 71 atoms): 18 to 28 s each on 16 vCPUs (AMD EPYC).", "searches for saddles and their ends with a learned potential, and not DFT (71 atoms): 20 s on one shared H100.", "rev-vdW-DF2 force constants of an adsorbate by finite differences in our DFT code, 2 runs (71 atoms): 230 to 492 s each on 16 vCPUs (AMD EPYC, Intel Xeon)."]}